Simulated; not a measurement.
{"film": "amorphous In–Ga–Zn oxide (In:Ga:Zn = 1:1:2)", "defect": "one H in an oxygen vacancy", "method": "Plane-wave PAW DFT in VASP 6.6.1, with the potentials In_d, Ga_d_GW, Zn, O and H, at 450 eV, in a periodic amorphous cell of about 72 metal atoms, made self-consistent at the one k-point (¼, ¼, ¼). Each run begins with a rough one in PBEsol, which in a charged cell gives a BRMIX warning, as it starts from neutral atoms. Every run is a single point at a structure that r²SCAN relaxed in our DFT code, in a cell that a learned potential had quenched. A defect's structure is a minimum from a search about one site. It needn't be the lowest there, nor its charge the stable one. The cell has one defect for about 100 O, and a uniform background cancels any charge. Its O are matched to the perfect film's by the least movement, which also names any vacant site, and a distance from the defect is from the nearest of that site and its H. r²SCAN and LAK are meta-GGAs, and HSE06 is a screened hybrid. A hyperfine coupling, as ESR or ENDOR sees it, is between the cell's one unpaired electron and a nucleus, with the atoms at rest, scalar relativity and no spin–orbit coupling. It has an isotropic (Fermi contact) part and a dipolar one, and its principal values include both. The core's polarisation is included for O, and left out for the metals. The nuclear g-factors are 5.586 for ¹H, −0.758 for ¹⁷O, 1.231 for ¹¹⁵In, 1.344 for ⁶⁹Ga and 0.350 for ⁶⁷Zn, from PySCF's table. An atom's spin is that within its own sphere, so the atoms' spins add up to less than one, and H's small sphere holds only about 37% of a neutral H atom's. The spread is the share of the atoms over which the spin lies, by the participation ratio of their spins' sizes. The pattern's standard deviation is that in field of all the ESR lines together, resolved splittings included, from the couplings of all the cell's In, Ga and H, taken as those isotopes, over all directions, at a g of 2 and in a much greater field. It isn't one line's width, and where one nucleus gives most of it, ESR may see separate lines. In, Ga and Zn count as bonded to O within 2.65, 2.35 and 2.5 Å, and to H within 2.45, 2.2 and 2.25, and H to O within 1.3.", "film's_making": "The film is modelled by 8 cubic, periodic and stoichiometric cells of 162 atoms, with no surface and no hydrogen of their own. A learned potential cooled each from a melt, at 30 K/ps from 1,900 to 700 K, at no pressure. Most compositions were cooled more slowly, but those like this one then tend to crystallise. r²SCAN relaxed the cells to zero pressure, though a cube keeps a shear stress of about 1 GPa, and aged them: it put a vacancy (neutral, and +2) or a proton at each O, or a hydride beside each metal atom, relaxed, undid that and relaxed again, and kept any form that was over 0.04 eV lower with no O–O or metal–metal bond. A wider search can still find lower ones. A sputtered or ALD film isn't made so, and its structure may differ.", "known_errors": "Such a form is almost never the stable one, and many sites have none. Of about 2,100, 99% lay over the mean of the two neighbouring charges in HSE06, and a neutral H atom by 1.7 to 3.2 eV. In eight small radicals in r²SCAN, each element's largest principal values were on average within 3% of those of PySCF with all electrons. In another, whose spin lies in a p orbital of O, r²SCAN's isotropic part there was 50% too large, and HSE06's 4%. At a Zn with spin in its d shell, the core's term that is left out can exceed the isotropic coupling. In six defects' cells in r²SCAN, four k-points moved the largest isotropic coupling by at most 3%, though in three the gap closed, so a larger cell, which wasn't tried, might not hold the electron so. LAK's and HSE06's values are at r²SCAN's structure, and would differ at their own. No second code has repeated a film.", "lab_check": "Against the largest principal values at ten nuclei, of interstitial Zn in ZnSe, H in CaF₂, muonium in MgO and the radicals ZnH, GaO and InO, HSE06's median miss was 5%, with eight within 30%, which passes our bars of 15% and three quarters. r²SCAN's was 5%, and LAK's 6%. But the only Ga and In among them, in GaO and InO, were 46 and 68% too small in HSE06, 30 and 44% in r²SCAN, and 10 and 12% in LAK. We found no measured coupling of a vacancy, or in a film.", "series": "Hyperfine couplings: single H atoms in oxygen vacancies in amorphous In–Ga–Zn oxide (In:Ga:Zn = 1:1:2)", "cell": {"name": "cell 5, site 159", "atoms_with_no_defect": "In18 Ga18 Zn36 O90", "side_Å": 12.83, "film's_density_g/cm³": 5.67}, "charge": "0", "hydrogen_is": "H on metal", "metals_about_the_vacant_site_in_the_perfect_film": "Ga2Zn", "atoms_within_4_Å_of_the_defect_or_described_below,_by_their_numbers_in_this_cell,_xyz_in_Å": "the vacant site: -2.61 2.12 -0.66; H 161: 0.00 0.00 0.00; Ga 21: -1.91 1.19 0.02; Ga 27: 1.30 0.21 0.75; Ga 34: -4.28 1.50 -1.54; O 136: -1.08 0.89 -1.62; Zn 63: -0.50 -1.06 -1.81; O 158: -1.59 2.32 1.41; O 119: -2.32 -0.42 0.73; Zn 68: -1.43 4.39 -1.06; O 109: 2.25 -1.35 0.40; O 122: 0.98 0.62 2.57; O 137: -0.29 -2.74 -0.77; O 97: -3.80 1.50 -3.30; O 110: 2.59 1.52 0.58; Ga 29: 1.11 -2.81 0.52; O 147: 0.15 3.38 -1.22; O 129: -5.63 2.64 -1.13; Zn 39: -2.09 0.70 -3.40; O 105: -4.81 -0.24 -1.14; Zn 45: 0.30 2.04 -2.53; O 95: 0.20 -2.55 2.12; Zn 47: -5.46 3.35 0.67; O 134: 2.11 1.26 -2.40; Zn 37: -3.01 2.86 2.70; O 83: -4.08 4.18 1.72; O 80: -2.31 5.10 -2.52; O 76: 1.01 -1.22 -3.18; O 84: -1.57 5.28 0.62; Zn 53: -0.59 3.91 1.79; Zn 64: 0.56 -1.14 3.43; O 93: -5.62 1.43 1.30; O 98: -2.14 -1.19 -2.89; Zn 49: -2.68 -0.67 2.62; Zn 67: -4.00 -1.30 0.30; Ga 26: 3.37 1.61 -1.08; In 5: -5.12 1.35 -4.94; In 0: 5.85 3.27 -2.69", "about_this_form": ["This form is a separate and much higher structure, and not the next lower charge's form with one electron fewer."], "electrons": "one more than O²⁻, OH⁻, H⁻ and H₂ need", "spin's_spread": {"r²SCAN": 0.051, "LAK": 0.051, "HSE06": 0.046}, "atom_with_the_most_spin_in_its_sphere": {"r²SCAN": "Ga 34", "LAK": "Ga 34", "HSE06": "Ga 34"}, "nuclei,_which_are_any_H_and_the_atoms_with_the_most_spin_or_contact_density": [{"nucleus": "¹H of atom 161", "neighbours_(and_how_many_O_each_metal_has)": "Ga at 1.51 Å (3 O), Zn at 2.15 Å (4 O); nearest O at 2.14 and 2.47 Å", "spin_in_s,_p_and_d": {"r²SCAN": "0.001 0.000 0.000", "LAK": "0.001 0.000 0.000", "HSE06": "0.001 0.000 0.000"}, "isotropic_coupling_MHz": {"r²SCAN": 4.6, "LAK": 4.0, "HSE06": 3.4}, "principal_values_MHz": {"r²SCAN": [3.1, 3.8, 6.9], "LAK": [2.5, 3.2, 6.3], "HSE06": [1.8, 2.5, 5.8]}}, {"nucleus": "⁶⁹Ga of atom 34", "neighbours": "O at 1.81, 1.82 and 1.86 Å; nearest metal Ga at 2.85 Å", "from_the_defect_Å": 1.98, "in_the_perfect_film": "O at 1.82, 1.83, 1.84 and 1.87 Å; nearest metal Zn at 3.04 Å", "moved_from_there_Å": 0.14, "spin_in_s,_p_and_d": {"r²SCAN": "0.057 0.094 0.012", "LAK": "0.058 0.093 0.012", "HSE06": "0.059 0.099 0.014"}, "isotropic_coupling_MHz": {"r²SCAN": 1064, "LAK": 1080, "HSE06": 1080}, "principal_values_MHz": {"r²SCAN": [998, 1001, 1193], "LAK": [1010, 1013, 1218], "HSE06": [1012, 1015, 1215]}}, {"nucleus": "⁶⁹Ga of atom 21", "neighbours": "O at 1.81, 1.82 and 1.86 Å; nearest metal Ga at 2.85 Å", "from_the_defect_Å": 1.35, "in_the_perfect_film": "O at 1.81, 1.85, 1.88 and 1.89 Å; nearest metal Ga at 3.05 Å", "moved_from_there_Å": 0.57, "spin_in_s,_p_and_d": {"r²SCAN": "0.020 0.054 0.017", "LAK": "0.019 0.052 0.017", "HSE06": "0.022 0.059 0.018"}, "isotropic_coupling_MHz": {"r²SCAN": 353, "LAK": 331, "HSE06": 377}, "principal_values_MHz": {"r²SCAN": [308, 312, 438], "LAK": [283, 287, 423], "HSE06": [330, 334, 467]}}, {"nucleus": "¹⁷O of atom 136", "neighbours_(and_how_many_O_each_metal_has)": "Ga at 1.86 Å (3 O), Zn at 2.01 Å (4 O), Zn at 2.04 Å (4 O), Zn at 2.06 Å (4 O); H at 2.14 Å", "from_the_defect_Å": 2.14, "in_the_perfect_film": "Ga at 1.80 Å (4 O), Ga at 1.88 Å (4 O), Zn at 1.96 Å (4 O)", "moved_from_there_Å": 1.55, "spin_in_s,_p_and_d": {"r²SCAN": "0.005 0.065 0.000", "LAK": "0.005 0.068 0.000", "HSE06": "0.005 0.063 0.000"}, "isotropic_coupling_MHz": {"r²SCAN": -44.3, "LAK": -47.6, "HSE06": -44.4}, "principal_values_MHz": {"r²SCAN": [-31.1, -31.4, -70.6], "LAK": [-34.6, -35.1, -73.0], "HSE06": [-31.3, -31.7, -70.1]}}, {"nucleus": "¹⁷O of atom 105", "neighbours_(and_how_many_O_each_metal_has)": "Ga at 1.86 Å (3 O), Zn at 1.96 Å (4 O), Zn at 2.09 Å (5 O), Zn at 2.10 Å (4 O)", "from_the_defect_Å": 3.26, "in_the_perfect_film": "Ga at 1.87 Å (4 O), Zn at 1.96 Å (4 O), Zn at 2.02 Å (4 O), Zn at 2.09 Å (4 O)", "moved_from_there_Å": 0.11, "spin_in_s,_p_and_d": {"r²SCAN": "0.003 0.059 0.000", "LAK": "0.003 0.061 0.000", "HSE06": "0.003 0.057 0.000"}, "isotropic_coupling_MHz": {"r²SCAN": -25.3, "LAK": -28.2, "HSE06": -24.4}, "principal_values_MHz": {"r²SCAN": [-13.3, -13.5, -49.2], "LAK": [-16.4, -16.8, -51.3], "HSE06": [-12.7, -12.8, -47.6]}}, {"nucleus": "¹¹⁵In of atom 5", "neighbours": "O at 2.05, 2.11, 2.11, 2.12 and 2.13 Å; nearest metal Zn at 2.94 Å", "from_the_defect_Å": 5.02, "in_the_perfect_film": "O at 2.05, 2.09, 2.11, 2.11 and 2.13 Å; nearest metal Zn at 2.92 Å", "moved_from_there_Å": 0.04, "spin_in_s,_p_and_d": {"r²SCAN": "0.003 0.003 0.001", "LAK": "0.003 0.003 0.001", "HSE06": "0.003 0.003 0.001"}, "isotropic_coupling_MHz": {"r²SCAN": 102, "LAK": 87, "HSE06": 88}, "principal_values_MHz": {"r²SCAN": [98, 99, 109], "LAK": [83, 83, 94], "HSE06": [84, 85, 95]}}, {"nucleus": "¹¹⁵In of atom 0", "neighbours": "O at 2.05, 2.09, 2.13, 2.16 and 2.18 Å; nearest metal Zn at 2.94 Å", "from_the_defect_Å": 4.96, "in_the_perfect_film": "O at 2.05, 2.09, 2.11, 2.14 and 2.20 Å; nearest metal Zn at 2.95 Å", "moved_from_there_Å": 0.22, "spin_in_s,_p_and_d": {"r²SCAN": "0.003 0.002 0.001", "LAK": "0.003 0.002 0.001", "HSE06": "0.003 0.002 0.001"}, "isotropic_coupling_MHz": {"r²SCAN": 92.3, "LAK": 75.2, "HSE06": 75.7}, "principal_values_MHz": {"r²SCAN": [89.4, 90.6, 96.9], "LAK": [72.3, 73.4, 80.1], "HSE06": [72.9, 73.8, 80.4]}}], "ESR_pattern's_standard_deviation_mT": {"whole": {"r²SCAN": 47.2, "LAK": 46.9, "HSE06": 47.5}, "without_the_nucleus_that_adds_most": {"r²SCAN": 20.2, "LAK": 18.0, "HSE06": 19.4}}, "run_times": ["r²SCAN single point with spin, and hyperfine couplings, in VASP (162 atoms): 2,128 s on 16 vCPUs (Intel Xeon).", "LAK single point with spin, and hyperfine couplings, in VASP (162 atoms): 2,369 s on 16 vCPUs (AMD EPYC).", "HSE06 single point with spin, and hyperfine couplings, in VASP (162 atoms): 2,720 s on 32 vCPUs (Intel Xeon)."]}